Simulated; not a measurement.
{"formula": "Cd3Te2S", "space_group": "P3m1", "property": "refractive index and optical absorption", "method": {"name": "r²SCAN with spin–orbit coupling, by independent particles, with the shift that would give HSE06's gap without the coupling, and without excitons, local fields or phonons", "program": "dft", "known_error": "In our tests it missed 15 measured gaps of compounds of Tl, Pb or Bi by 0.4 eV on average, mostly too low, and eight refractive indices were 4% too high."}, "notes": ["Each transition is smeared by 0.1 eV, which limits how well an onset is placed.", "The remaining notes are on the crystal's structure and ground state.", "The ground state's two gaps alone don't show whether spin–orbit coupling has inverted the bands.", "Without spin–orbit coupling, a narrow gap in r²SCAN+rVV10 of a compound of Sb, Te, Hg or Tl can be too wide as well as too narrow.", "With spin–orbit coupling a gap in r²SCAN+rVV10 is usually too narrow, unless the bands are inverted, so it needn't be nearer the real one than the gap without."], "caution": "Some of these results are doubtful; see the notes after them.", "values": {"refractive_index_at_long_wavelengths": 2.64, "electronic_permittivity": 6.95, "refractive_index_at_589_nm": 2.75, "refractive_index_at_589_nm_by_polarisation": {"across c": 2.73, "along c": 2.8}, "birefringence_at_long_wavelengths": 0.009, "birefringence_at_589_nm": 0.07, "abbe_number": null, "onset_of_direct_absorption_at_1_per_μm_eV": 0.74, "onset_above_band_gap_eV": 0.01, "onset_of_direct_absorption_at_10_per_μm_eV": 2.86, "direct_absorption_at_589_nm_per_μm": 5.4, "efficiency_of_an_ideal_solar_cell_0.5_μm_thick_by_direct_absorption_percent": 20.0}, "structure": {"cell": {"a": 4.449, "c": 10.93}, "sites": [["Cd", "1a", 0, 0, 0], ["Cd", "1b", "1/3", "2/3", 0.356], ["Cd", "1c", "2/3", "1/3", 0.6457], ["Te", "1a", 0, 0, 0.7437], ["Te", "1b", "1/3", "2/3", 0.0977], ["S", "1c", "2/3", "1/3", 0.414]], "relaxed_in": "r²SCAN+rVV10", "starting_structure": "a calculated one from the Alexandria database"}, "ground_state": {"method": "r²SCAN+rVV10", "program": "dft", "energy_above_hull_meV_per_atom": 45, "magnetic_order": "none"}, "notes_on_the_results": {"notes": ["Every transition is moved up by 0.40 eV, which without the coupling would make the least direct gap 0.99 eV, as in HSE06. The coupling narrows r²SCAN's least direct gap by 0.26 eV, to 0.34 eV, which the shift makes 0.73 eV. It narrows r²SCAN's band gap by 0.26 eV, and the same change turns the 0.99 eV in HSE06 into 0.73 eV.", "The absorption at 589 nm is rough: near that height above the edge, a sum on this k-mesh without the coupling is up to 40% off the converged absorption. The absorption that is given below without the coupling is the converged one.", "Some polarisation reaches 1 per μm at 0.73 eV, but from 0.81 to 0.97 eV none does, and only at 1.04 eV do they all. By axis, it is first reached at 0.73 eV across c and 1.04 eV along c.", "Up to 8 eV, the mean ε₂, smoothed, has peaks of 0.81 at 1.1 eV, 0.96 at 1.5 eV, 1.2 at 2.1 eV and 13 at 5.5 eV.", "Light of 589 nm lies above the direct gap, so the index there is the real part of a complex one, which we haven't tested and which can change fast with the wavelength. The mean index rises by 0.1791 from 656 to 486 nm, for an Abbe number of 9.7, which doesn't count, since the crystal absorbs at or near those wavelengths.", "Sunlight (AM1.5G) offers 58.8 mA/cm² above the band gap of 0.73 eV, of which a film 500 nm thick on a mirror, with no reflection at its front, absorbs 48.3. With only the radiative loss of a perfect absorber with that gap, a film's efficiency would be 20.0%. That is as uncertain as the absorption near the edge.", "Without the coupling, by the same functional and shift, absorption would reach 1 per μm at 1.19 eV, which is 0.20 eV above its band gap of 0.99 eV; the spread between polarisations would be 0.42 eV; at 589 nm the absorption would be 3.8 per μm and the index 2.74; a film's efficiency would be 26.1%.", "The shift exceeds the unshifted direct gap with the coupling, so the strength of the absorption near the edge is uncertain.", "A weaker band lies below the main absorption, and the onset at 1 per μm may be either's.", "The onsets share the error of HSE06's gap. In our tests on 27 semiconductors to which it gave under 1 eV, HSE06 missed the measured gap by 0.2 eV on average."]}, "run_times": {"this_property": ["r²SCAN single point, 2 runs (6 atoms): 7 s (75 k-points) and 13 s (243 k-points) on 4 vCPUs (Intel Xeon).", "r²SCAN single point with band energies, 2 runs (6 atoms, 144 k-points): 11 s (bands at 3 k-points) and 23 s (bands at 69 k-points) on 4 vCPUs (Intel Xeon).", "HSE06 single point (6 atoms, 72 k-points): 22 s on 16 vCPUs (AMD EPYC).", "r²SCAN+SOC single point with band energies (6 atoms, 72 k-points, with a search for the band edges): 35 s on 16 vCPUs (AMD EPYC).", "r²SCAN+SOC single point with independent-particle optics (6 atoms, 243 k-points, 1,944-point k-mesh for the optics, 68 empty bands): 9.0 min on 16 vCPUs (AMD EPYC).", "r²SCAN single point with independent-particle optics (6 atoms, 243 k-points, 1,944-point k-mesh for the optics, 34 empty bands): 43 s on 16 vCPUs (AMD EPYC).", "r²SCAN single point with independent-particle optics (6 atoms, 243 k-points, 34 empty bands): 5.6 min on 4 vCPUs (Intel Xeon).", "Together these used 3.3 vCPU-hours."]}}